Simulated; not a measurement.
{"film": "amorphous Ga–Zn oxide (Ga:Zn = 5:1)", "defect": "one added H", "method": "Plane-wave PAW DFT in VASP 6.6.1, with the potentials In_d, Ga_d_GW, Zn, O and H, at 450 eV, in a periodic amorphous cell of about 72 metal atoms, made self-consistent at the one k-point (¼, ¼, ¼). Each run begins with a rough one in PBEsol, which in a charged cell gives a BRMIX warning, as it starts from neutral atoms. Every run is a single point at a structure that r²SCAN relaxed in our DFT code, in a cell that a learned potential had quenched. A defect's structure is a minimum from a search about one site. It needn't be the lowest there, nor its charge the stable one. The cell has one defect for about 100 O, and a uniform background cancels any charge. Its O are matched to the perfect film's by the least movement, which also names any vacant site, and a distance from the defect is from the nearest of that site and its H. The O K edge is the absorption of X-rays by one O's 1s electron, in the dipole approximation, as the mean of three polarisations. The cell is made self-consistent, without spin, with a whole 1s electron or half of one taken from that O and from the cell, in the meta-GGA r²SCAN or LAK. With that density held, the empty levels are found at four special k-points. A line's energy is its level, plus the cost in total energy of the whole hole in the same functional, plus one constant for each method, which puts crystalline ZnO's highest peak at 537.6 eV, the median of seven published spectra, which span 1.1 eV. Lines are Gaussians, 1 eV wide at half height, and there are no vibrations or excitations of a second electron. Everything is for 528 to 548 eV. The edge is where the cross-section first reaches 0.25 Mb, the mean energy is weighted by it, and a peak is a maximum that stands out by 3% of the highest. An initial-state shift is the depth of r²SCAN's 1s level with no hole, less the mean in the perfect cell. For that, the levels of the half of the atoms that lie furthest from the defect are aligned with the perfect cell's. The O is the hydroxyl's, or at a vacancy the one within 4 Å whose level the vacancy changes most, up or down. It's compared with the O at the same site of the perfect film. A film's spectrum would be the mean over all its O. The initial-state shifts aren't corrected for the charged defect's periodic images or background. In, Ga and Zn count as bonded to O within 2.65, 2.35 and 2.5 Å, and to H within 2.45, 2.2 and 2.25, and H to O within 1.3.", "film's_making": "The film is modelled by 8 cubic, periodic and stoichiometric cells of 174 atoms, with no surface and no hydrogen of their own. A learned potential cooled each from a melt, at 10 K/ps from 1,900 to 700 K, at no pressure. r²SCAN relaxed the cells to zero pressure, though a cube keeps a shear stress of about 1 GPa, and aged them: it put a vacancy (neutral, and +2) or a proton at each O, or a hydride beside each metal atom, relaxed, undid that and relaxed again, and kept any form that was over 0.04 eV lower with no O–O or metal–metal bond. A wider search can still find lower ones. A sputtered or ALD film isn't made so, and its structure may differ.", "known_errors": "At three sites in r²SCAN with a whole hole, a 3×3×3 mesh in place of the four k-points changed the cross-section by 1% on average, and moved the edge and peaks by at most 0.1 eV, though a faint peak can come or go. No larger cell was tried, and no second code has repeated a spectrum.", "lab_check": "Six measured peaks of crystalline β-Ga₂O₃, In₂O₃ and Mg(OH)₂ were compared with our nearest ones. On the scale that we had fixed beforehand, from the highest peaks of ZnO and MgO, r²SCAN's with a whole hole were 1.0 eV off on average, or 30% of the peaks' spacing, which misses our bar of 15%. That matched different peaks of MgO, so after seeing the spectra we set the scale here on ZnO alone. On it the miss is 0.5 eV (15%) with a whole hole in either functional, which is no fresh test. Half a hole does as well on the oxides, but gives no separate first peak in the hydroxide. The heights weren't checked, and we found no measured spectrum of a film like these or of a defect.", "series": "O K edges: added H atoms in amorphous Ga–Zn oxide (Ga:Zn = 5:1)", "cell": {"name": "cell 4, site 130", "atoms_with_no_defect": "Ga60 Zn12 O102", "side_Å": 12.78, "film's_density_g/cm³": 5.2}, "charge": "+1", "hydrogen_is": "a hydroxyl", "atoms_within_4_Å_of_the_defect_or_described_below,_by_their_numbers_in_this_cell,_xyz_in_Å": "H 174: 0.00 0.00 0.00; O 90: -0.17 -0.95 0.06; O 76: -0.86 0.44 2.17; O 161: 0.53 1.68 -1.62; Ga 27: -1.98 -1.28 0.60; Ga 44: 1.37 -2.13 0.12; O 157: 1.28 2.07 1.14; O 86: 2.10 -1.23 -1.52; Ga 20: -0.45 2.21 1.83; O 121: -0.94 -0.41 -2.76; O 95: -1.66 2.47 0.51; Ga 52: 0.85 -0.83 -2.79; Ga 55: 0.39 -0.69 2.93; Ga 33: -1.12 1.42 -2.44; O 160: -3.03 -0.37 -0.56; O 130: 1.16 -2.13 2.10; Ga 8: 1.45 2.98 -0.47; O 74: 0.42 -3.53 -0.59; O 107: 3.58 0.13 0.46; Zn 63: 2.86 1.20 1.93; Zn 62: 3.32 0.60 -1.38; O 119: -2.72 -1.47 2.28; O 140: -2.52 -2.89 -0.20; O 145: 1.73 0.40 3.58", "about_this_form": ["A wider search in r²SCAN has since found a lower form at this site and charge."], "O": "atom 90", "is": "a hydroxyl's O", "neighbours_(and_how_many_O_each_metal_has)": "Ga at 1.91 Å (4 O), Ga at 1.94 Å (5 O); H at 0.970 Å", "from_the_defect_Å": 0.97, "in_the_perfect_film": "Ga at 1.84 Å (4 O), Ga at 1.91 Å (5 O), Ga at 2.03 Å (5 O)", "moved_from_there_Å": 0.59, "initial-state_shift_in_r²SCAN_eV": 1.05, "of_which_the_change_from_the_perfect_film_eV": 1.27, "absorption_in_the_perfect_film": {"cross-section_in_Mb_at_every_0.5_eV_from_528_eV": {"r²SCAN, whole hole": "0.00 0.00 0.00 0.00 0.00 0.00 0.01 0.03 0.09 0.22 0.48 0.79 1.06 1.34 1.45 1.16 0.83 0.70 0.69 0.63 0.51 0.46 0.47 0.48 0.46 0.49 0.58 0.60 0.54 0.53 0.49 0.39 0.32 0.33 0.39 0.42 0.40 0.39 0.40 0.41 0.42", "r²SCAN, half a hole": "0.00 0.00 0.00 0.00 0.00 0.00 0.02 0.05 0.10 0.20 0.36 0.53 0.71 1.08 1.50 1.48 1.16 1.01 0.96 0.80 0.65 0.61 0.60 0.56 0.55 0.65 0.74 0.70 0.70 0.69 0.58 0.44 0.39 0.42 0.46 0.47 0.46 0.45 0.46 0.46 0.47", "LAK, whole hole": "0.00 0.00 0.00 0.00 0.00 0.00 0.01 0.04 0.11 0.25 0.49 0.77 1.04 1.33 1.42 1.12 0.80 0.66 0.65 0.61 0.51 0.46 0.46 0.46 0.43 0.46 0.52 0.55 0.52 0.51 0.48 0.39 0.32 0.33 0.39 0.41 0.39 0.37 0.39 0.41 0.43"}, "peaks_in_eV_(and_Mb)": {"r²SCAN, whole hole": "534.9 (1.46), 541.3 (0.60)", "r²SCAN, half a hole": "535.2 (1.56), 541.0 (0.74)", "LAK, whole hole": "534.8 (1.44), 541.4 (0.55)"}, "edge_eV": {"r²SCAN, whole hole": 532.57, "r²SCAN, half a hole": 532.66, "LAK, whole hole": 532.5}, "mean_energy_eV": {"r²SCAN, whole hole": 538.79, "r²SCAN, half a hole": 539.15, "LAK, whole hole": 538.75}}, "absorption_with_the_defect": {"cross-section_in_Mb_at_every_0.5_eV_from_528_eV": {"r²SCAN, whole hole": "0.00 0.00 0.00 0.00 0.00 0.00 0.00 0.00 0.00 0.00 0.01 0.05 0.15 0.41 0.90 1.37 1.71 1.84 1.42 0.81 0.58 0.58 0.55 0.47 0.43 0.45 0.48 0.53 0.60 0.70 0.73 0.73 0.74 0.69 0.58 0.47 0.43 0.40 0.40 0.45 0.46", "r²SCAN, half a hole": "0.00 0.00 0.00 0.00 0.00 0.00 0.00 0.00 0.00 0.00 0.02 0.06 0.13 0.29 0.52 0.71 0.86 1.05 1.30 1.37 1.21 1.10 0.86 0.63 0.56 0.54 0.54 0.58 0.70 0.81 0.84 0.87 0.91 0.89 0.74 0.61 0.54 0.52 0.55 0.54 0.49", "LAK, whole hole": "0.00 0.00 0.00 0.00 0.00 0.00 0.00 0.00 0.00 0.00 0.02 0.06 0.16 0.41 0.93 1.51 1.83 1.77 1.26 0.73 0.55 0.54 0.51 0.44 0.42 0.43 0.46 0.50 0.56 0.65 0.70 0.71 0.72 0.70 0.60 0.49 0.44 0.41 0.39 0.43 0.45"}, "peaks_in_eV_(and_Mb)": {"r²SCAN, whole hole": "536.4 (1.85), 543.9 (0.74)", "r²SCAN, half a hole": "537.3 (1.39), 544.2 (0.92)", "LAK, whole hole": "536.2 (1.86), 544.1 (0.72)"}, "edge_eV": {"r²SCAN, whole hole": 534.25, "r²SCAN, half a hole": 534.4, "LAK, whole hole": 534.25}, "mean_energy_eV": {"r²SCAN, whole hole": 539.88, "r²SCAN, half a hole": 540.64, "LAK, whole hole": 539.83}}, "change_from_the_perfect_film_eV": {"edge": {"r²SCAN, whole hole": 1.69, "r²SCAN, half a hole": 1.74, "LAK, whole hole": 1.74}, "mean energy": {"r²SCAN, whole hole": 1.09, "r²SCAN, half a hole": 1.5, "LAK, whole hole": 1.08}}, "run_times": ["r²SCAN ground state, with core levels and field gradients, in VASP, 2 runs (174 to 175 atoms): 527 to 737 s each on 16 vCPUs (AMD EPYC, Intel Xeon).", "r²SCAN single point with a core hole, and its absorption at that density, in VASP, 2 runs (174 to 175 atoms): 1,921 to 2,865 s each on 16 vCPUs (AMD EPYC).", "r²SCAN single point with half a core hole, and its absorption at that density, in VASP, 2 runs (174 to 175 atoms): 1,491 to 1,923 s each on 16 vCPUs (Intel Xeon).", "LAK single point with a core hole, and its absorption at that density, in VASP, 2 runs (174 to 175 atoms): 2,335 to 2,373 s each on 16 vCPUs (AMD EPYC, Intel Xeon).", "LAK ground state, with core levels and field gradients, in VASP, 2 runs (174 to 175 atoms): 684 to 899 s each on 16 vCPUs (AMD EPYC)."]}